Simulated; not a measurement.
{"formula": "Ba2MgCl6", "space_group": "P2_1/c", "property": "band gap", "method": {"name": "HSE06, without phonons or spin–orbit coupling, but for the values that name the coupling", "program": "dft"}, "values": {"band_gap_eV": 6.99, "gap_type": "direct", "valence_top_at": "Γ", "conduction_bottom_at": "Γ", "least_direct_gap_eV": 6.99, "band_gap_with_spin_orbit_eV": 6.97}, "structure": {"cell": {"a": 6.56, "b": 7.861, "c": 11.411, "beta": 123}, "sites": [["Ba", "4e", 0.2841, 0.1001, 0.7411], ["Mg", "2a", 0, 0, 0], ["Cl", "4e", 0.1645, 0.0207, 0.2515], ["Cl", "4e", 0.209, 0.7125, 0.0471], ["Cl", "4e", 0.3605, 0.1631, 0.0426]], "relaxed_in": "r²SCAN+rVV10", "starting_structure": "a calculated one from the Alexandria database"}, "ground_state": {"method": "r²SCAN+rVV10", "program": "dft", "energy_above_hull_meV_per_atom": 6, "band_gap_eV": 6.25, "magnetic_order": "none"}, "notes_on_the_results": {"notes": ["The gap with spin–orbit coupling is HSE06's, less the 0.02 eV that the coupling takes from the gap in r²SCAN on this structure."], "on_the_method": {"known_error": "In our tests on 19 halides to which it gave over 6 eV, HSE06 was 2 eV narrower than the measured gap on average."}}, "run_times": {"this_property": ["HSE06 single point with band energies (18 atoms, 12 k-points, bands at 7 k-points): 14 s on 16 vCPUs (AMD EPYC).", "r²SCAN single point, 2 runs (18 atoms): 13 s (24 k-points) and 23 s (80 k-points) on 4 vCPUs (Intel Xeon).", "r²SCAN single point with band energies, 2 runs (18 atoms, 24 k-points): 11 s (bands at 19 k-points) and 51 s (bands at 74 k-points) on 4 vCPUs.", "r²SCAN+SOC single point with band energies (18 atoms, 24 k-points, with a search for the band edges over many further k-points): 30 s on 16 vCPUs (Intel Xeon).", "Together these used 18 vCPU-minutes.", "Of these, the runs added for a study of the band edges with spin–orbit coupling (methods run: r²SCAN, r²SCAN+SOC) used 15 vCPU-minutes.", "A calculation may also rest on runs that weren't added for it."]}}